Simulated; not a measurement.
{"formula": "Ti4CrC5", "space_group": "R-3m", "property": "surface energy and work function", "of": {"face": "(1 0 -1 1)", "termination": "half a plane of C, with Ti at 0.27 Å, C at 0.52 Å, Ti at 0.79 Å, C at 1.05 Å and Cr at 1.31 Å beneath it as cut"}, "method": {"name": "r²SCAN on a slab", "program": "dft", "known_error": "In our r²SCAN tests on four faces of Fe and Ni, work functions were 0.25 to 1.0 eV too low, and Fe's mean surface energy matched measurement; other magnets' are untested."}, "notes": ["The slab was started in the crystal's magnetic order, and no other was tried at the face.", "The surface stress is rough: in our test on one face of a metal, it went from 0.8 to 1.9 N/m with the mesh and the thickness.", "The moments are sizes, for each element's outermost atoms, however deep those lie. Each is within a sphere whose radius is about 0.4 of its atom's shortest bond, so a change in that bond at the face changes the value by that alone.", "The cut leaves half of one plane on each side, and a face that ends in a whole plane can have very different values.", "The cut breaks 34.7 Ti–Ti (3.04 to 3.06 Å), 29.3 Ti–C (2.15 to 2.16 Å), 5.3 Cr–C (2.09 Å), 5.3 Cr–Cr (3.04 Å) and 5.3 Ti–Cr (2.97 Å) bonds per nm², for the two new faces together.", "The slab is bare and stoichiometric. A learned potential (PET-OMat) chose its cut and starting positions, from which r²SCAN relaxed it. A reconstruction may have been missed, and no other thickness was tried.", "The remaining notes are on the crystal's structure and ground state.", "r²SCAN puts the magnetic metals Cr, Fe and Co too low in energy beside many of their compounds, so one that has been made can seem unstable, most of all where that element is among its competing phases.", "r²SCAN can give a metal moments that are too large, or that the real one lacks, and can choose the wrong order."], "caution": "Some of these results are doubtful; see the notes after them.", "values": {"surface_energy_J_per_m2": 3.3, "work_function_eV": 3.68, "tensile_surface_stress_averaged_over_directions_N_per_m": -2.7, "outer_atoms_move_out_from_slab_middle_A": {"C": -0.08}, "moment_within_spheres_of_topmost_atoms_μB": {"Cr": 1.16}, "their_moment_within_spheres_in_the_crystal_μB": {"Cr": 1.75}}, "structure": {"cell": {"a": 3.04, "c": 36.906}, "sites": [["Ti", "6c", 0, 0, 0.2005], ["Ti", "6c", 0, 0, 0.3983], ["Cr", "3a", 0, 0, 0], ["C", "3b", 0, 0, 0.5], ["C", "6c", 0, 0, 0.0985], ["C", "6c", 0, 0, 0.3027]], "relaxed_in": "r²SCAN", "starting_structure": "a calculated one from the Materials Project", "slab": {"atoms": 80, "thickness_A": 10.5, "surface_cell": {"a": 3.04, "b": 24.67, "gamma": 90.0}}}, "ground_state": {"method": "r²SCAN", "program": "dft", "energy_above_hull_meV_per_atom": 30, "magnetic_order": "antiferromagnetic", "kind_of_order_is_decided_in_this_method": false}, "notes_on_the_results": {"notes": ["Relaxing forms new C–C bonds of 1.59 Å.", "It moves C atoms by up to 1.7 Å, so the values are of a face that has rearranged, and may no longer end as it was cut.", "Another cut of this face gives 3.3 J/m².", "The remaining notes are on the crystal's structure and ground state.", "The magnetic order is undecided, since the lowest states are too close to rank with confidence."]}, "run_times": {"this_property": ["The learned potential PET-OMat, first guess at the structure, which DFT may not use (20 atoms): 8 s on 4 vCPUs (Intel Xeon).", "The learned potential PET-OMat, screening and relaxations of candidate slabs, 4 runs: from 49 s (at most 96 atoms, 1 face) to 3.3 min (at most 170 atoms, 10 faces) on 16 vCPUs, summing to 6.8 min.", "r²SCAN relaxation in a fixed cell, 4 runs (spin-polarised, cell with vacuum): from 93 s (40 atoms, 84 k-points, 5 steps) to 6.5 min (80 atoms, 24 k-points, 8 steps) on 16 vCPUs (Intel Xeon), summing to 19 min.", "r²SCAN single point, 7 runs (spin-polarised): from 1.9 min (20 atoms, 1,350 k-points) to 8.0 min (80 atoms, 54 k-points, cell with vacuum) on 16 vCPUs (Intel Xeon), summing to 33 min.", "Together these used 16 vCPU-hours.", "These runs were for 4 cuts of its faces together."]}}